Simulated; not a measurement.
{"fragment": "SiCl2CH2CHCH2", "formula": "SiC3H5Cl2", "face": "MnP-type RhSi(011)", "about": "Part of a network of reactions for the thermal atomic layer deposition of RhSi on itself. The slab was cut from the crystal at rev-vdW-DF2's lattice (a = 5.570, b = 3.107, c = 6.393 Å), and is 7.0 Å thick, with its lowest 50% of atoms held and Si outermost. In rev-vdW-DF2 it had the lowest surface energy of 38 endings of 9 low-index faces that aren't polar, each in its smallest cell, at chemical potentials midway between those of the film's equilibria with its two neighbouring solids. In rev-vdW-DF2's tests of this slab with Cl, CO and an adatom, a finer k-mesh than the energies' moved an energy of adsorption by up to 0.02 eV (1.2%), and more held layers by 0.05 eV (3.8%), where the percentages are of those energies' mean size. The film is taken to be this form of the crystal, though it may grow in another, or be amorphous.", "method": "Plane-wave PAW DFT. rev-vdW-DF2 made the structures and vibrations, from starts that learned potentials proposed, and r²SCAN+rVV10, optB88-vdW and RPBE are single points on those structures. optB88-vdW is close kin to rev-vdW-DF2, so their agreement shows little, and RPBE has no dispersion, so it binds large fragments too weakly. A star marks what is adsorbed. Each fragment is alone in its cell on a clean face, where a film that grows is crowded and rough. Energies are electronic, with no zero-point energy unless they say so. The slab is Rh48Si48, with its lowest 48 atoms held, in a cell of 1.58 nm² by 25 Å, with a dipole correction. Its k-mesh is 2×2 shifted for structures and 2×2 shifted for energies, which are extrapolated from a Gaussian smearing of 0.2 eV. Each energy had a search for lower electronic states. rev-vdW-DF2's also tested for a magnet, and the other methods have spin only where it found one. Free molecules and solids were relaxed in rev-vdW-DF2 too, in cells and meshes of their own, and each method has one cutoff for them and the slab. Atoms count as bonded within 1.22 times the sum of their covalent radii plus 0.1 Å, and hollows of different stacking aren't told apart. Wavenumbers are with the slab held still, so by the reduced mass the stretch of a bond to one of its atoms is too low, by up to about half where that atom is much the lighter.", "search": "The learned potential PET-MAD relaxed 112 starts, which were made by docking it at random sites. It then tried 96 changes to the lowest. Another learned potential relaxed 144 more starts. DFT relaxed 5 of the proposed structures.", "known_errors": ["Against 9 binding energies of H, O and small molecules on Ru, Rh and Ir, derived from measurements, the mean absolute error was 0.33 eV (29% of the mean size) in rev-vdW-DF2, 0.49 (43%) in r²SCAN+rVV10, 0.33 (29%) in optB88-vdW and 0.29 (25%) in RPBE. In rev-vdW-DF2, all of them were too strong. RPBE's error is mostly that of NH₃ and two alkanes, which it binds too weakly or not at all. In rev-vdW-DF2, 7 differences between them of over 0.2 eV (0.61 on average) were 25% off, and 100% had the right sign. So rev-vdW-DF2 missed our pass mark (0.2 eV and 25%, with differences under 50% off and 85% right in sign). Trends between faces are barely tested. No measured case had a halogen, a precursor or a large ligand, or was on Mo or a compound.", "A random 75 early fragments were searched again, about three times as hard and from another seed. In rev-vdW-DF2 that found a state over 0.1 eV lower (3% of a mean formation energy) in 6 of them, by at most 0.8 eV. The larger ones among them had had about 50 to 65 starts on PET-MAD, where later ones have 112."], "first_starts_that_became_something_else_on_PET-MAD": {"SiClCH2CHCH2* + Cl*": 14, "CH2CHCH2* + SiCl2*": 1}, "formation_energy_eV": {"reaction": "3 CH4(g) + SiH4(g) + 2 HCl(g) → SiCl2CH2CHCH2* + 6.5 H2(g)", "rev-vdW-DF2": -0.63, "r²SCAN+rVV10": -0.55, "optB88-vdW": -0.62, "RPBE": 1.47, "range": "2.10 eV, 257% of their mean size (0.08 eV without RPBE)", "signs": "differ, but only by RPBE's"}, "in_rev-vdW-DF2": {"bonded": "C to 1 Rh; C to 1 Si; Si to 1 Rh and 1 Si; Cl to 1 Si", "bonds_to_the_slab_Å": {"C1–Rh(s)": [2.23], "C4–Si(s)": [1.92], "Si9–Rh(s)": [2.3], "Si9–Si(s)": [2.93], "Cl11–Si(s)": [2.37]}, "own_bonds_Å": {"C1–C4": 1.51, "C4–C6": 1.53, "C6–Si9": 1.9, "Si9–Cl10": 2.1, "Si9–Cl11": 2.29}, "bader_charge_e": -0.66, "bader_charges_e": {"C1": -0.14, "C4": -0.57, "C6": -0.66, "Si9": 2.03, "Cl10": -0.74, "Cl11": -0.71}, "work_function_eV": {"clean": 4.84, "with_it": 4.63}, "d_band_centre_of_the_bonded_atoms_when_clean_eV": -2.06, "largest_move_of_a_slab_atom_Å": 0.17, "poses_and_their_eV_above_it_on_the_structures_mesh": [["C to 1 Rh; C to 1 Si; Si to 1 Rh and 1 Si; Cl to 1 Si", 0.0], ["C to 1 Rh; C to 1 Si; Si to 1 Rh", 0.16]], "structure_Å": "C1 0.00 0.00 1.61; H2 -0.71 -0.66 2.12; H3 1.02 -0.39 1.66; C4 -0.09 1.46 1.95; H5 0.84 1.85 2.40; C6 -1.32 1.93 2.72; H7 -1.23 3.01 2.96; H8 -1.48 1.39 3.67; Si9 -2.89 1.81 1.66; Cl10 -4.35 2.90 2.71; Cl11 -3.53 -0.30 2.33; Rh(s) -0.60 -0.36 -0.51; Si(s) -0.27 2.07 0.14; Rh(s) -2.61 1.69 -0.62; Si(s) -2.90 -0.65 0.07"}, "doubts": ["Some of these results are doubtful; see the notes after them."], "notes_on_the_results": {"doubts": ["In DFT 3 of its 5 starts didn't stay whole, and the lowest of those became SiClCH2CHCH2* + Cl*, so this minimum may be a high and short-lived one, whose energy is no guide to how strongly the face binds it."]}, "run_times": ["a search for a fragment's poses with the learned potential PET-MAD (107 atoms): 649 s on 16 vCPUs (AMD EPYC).", "relaxations with a learned potential, and not DFT (107 atoms): 22 s on one shared H100.", "rev-vdW-DF2 relaxation of a slab, 6 runs (96 to 107 atoms): 34 to 257 s each on 16 vCPUs (AMD EPYC).", "rev-vdW-DF2 single point on a slab, with a search for lower electronic states, 3 runs (96 to 107 atoms): 30 to 343 s each on 16 vCPUs (AMD EPYC).", "r²SCAN+rVV10 single point on a slab, with a search for lower electronic states, 2 runs (96 to 107 atoms): 138 to 653 s each on 16 vCPUs (AMD EPYC, Intel Xeon).", "optB88-vdW single point on a slab, with a search for lower electronic states, 2 runs (96 to 107 atoms): 26 to 168 s each on 16 vCPUs (AMD EPYC, Intel Xeon).", "RPBE single point on a slab, with a search for lower electronic states, 2 runs (96 to 107 atoms): 19 to 31 s each on 16 vCPUs (AMD EPYC).", "rev-vdW-DF2 force constants of an adsorbate by finite differences in the DFT code, 2 runs (107 atoms): 1,233 to 1,556 s each on 16 vCPUs (AMD EPYC, Intel Xeon)."]}